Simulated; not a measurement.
{"formula": "NpH3CPO5", "space_group": "P-1", "property": "effective masses", "method": {"name": "r²SCAN+rVV10 without spin–orbit coupling or phonons, as the bare bands' conductivity masses, averaged over each edge's carriers at 300 K", "program": "The DFT code and BoltzTraP2 26.3.1"}, "notes": ["The layers lie in the bc plane.", "A carrier's mass is the harmonic mean over directions.", "The distance to the next band is the least at one k-point, among the states within 0.1 eV of the edge.", "The moments are held in their order, which a real crystal may have lost at 300 K. Another order, even of nearly the same energy, can halve or double a heavy mass.", "Values are capped at 50 mₑ. A heavier mass is only rough, and the interpolation's noise can make it far too light.", "In reality an actinide's 5f bands are much changed by spin–orbit coupling and by correlation, which are left out, so the figures for any edge that is made of them are only a rough guide.", "Coordinates of k are in the reciprocal axes of the conventional cell.", "The remaining notes are on the crystal's structure and ground state.", "A partly filled 5f shell has several states in r²SCAN, and a calculation can end in one that is up to 0.1 eV per atom above the lowest, with another gap and another ranking of the magnetic orders.", "The ground state's moments on neptunium are the spins alone, without the orbital moments that spin–orbit coupling brings. The real moments on neptunium, and their order, may be quite different, or they may vanish.", "r²SCAN puts the filled 5f levels of neptunium too high and the empty ones too low, so the real gap may be much wider than r²SCAN's, as it was by 1.5 to 2 eV in our tests of three dioxides.", "With spin–orbit coupling a gap in r²SCAN+rVV10 is usually too narrow, so it needn't be nearer the real one than the gap without.", "r²SCAN+rVV10 can choose the wrong magnetic order, or give one to a crystal that really has none."], "caution": "Some of these results are doubtful; see the notes after them.", "values": {"electron_mass_mₑ": 9.2, "electron_masses_by_direction_mₑ": {"along c": 5.1, "at 2° from b": 7.7, "normal to the bc plane": "over 50"}, "electron_mass_within_layers_mₑ": 6.1, "electron_density_of_states_mass_mₑ": 10, "effective_density_of_conduction_states_at_300_K_per_cm3": 8.4e+20, "conduction_bottom_at": "zone-boundary point k = (0.5, 0, 0)", "distance_to_the_next_conduction_band_of_its_spin_eV": 0.14, "hole_mass_mₑ": "over 50", "hole_masses_by_direction_mₑ": {"along c": "over 50", "at 3° from b": "over 50", "at 3° from the normal to the bc plane": "over 50"}, "hole_mass_within_layers_mₑ": "over 50", "hole_density_of_states_mass_mₑ": 41, "effective_density_of_valence_states_at_300_K_per_cm3": 6.5e+21, "valence_top_at": "zone-boundary point k = (0, 0.5, 0)", "distance_to_the_next_valence_band_of_its_spin_eV": 0.98}, "structure": {"cell": {"a": 6.244, "b": 6.67, "c": 7.059, "alpha": 90.68, "beta": 100.65, "gamma": 97.5}, "sites": [["Np", "2i", 0.0222, 0.3541, 0.253], ["H", "2i", 0.4081, 0.0831, 0.6895], ["H", "2i", 0.4194, 0.1219, 0.9415], ["H", "2i", 0.4529, 0.3334, 0.7942], ["C", "2i", 0.3677, 0.1806, 0.7993], ["P", "2i", 0.0806, 0.1905, 0.7594], ["O", "2i", 0.014, 0.3168, 0.5809], ["O", "2i", 0.026, 0.32, 0.923], ["O", "2i", 0.0511, 0.0197, 0.2592], ["O", "2i", 0.2642, 0.7013, 0.7983], ["O", "2i", 0.308, 0.4112, 0.3048]], "relaxed_in": "r²SCAN+rVV10", "starting_structure": "a measured one from the Crystallography Open Database"}, "ground_state": {"method": "r²SCAN+rVV10", "program": "dft", "energy_above_hull_meV_per_atom": 210, "magnetic_order": "antiferromagnetic"}, "notes_on_the_results": {"notes": ["Electrons, whose edge lies at the zone-boundary point k = (0.5, 0, 0): 5.06 mₑ along c, 7.71 at 2° from b and 31000 normal to the bc plane, with a harmonic mean of 9.16. Within the layers the mass runs from 5.06 mₑ along c to 7.71 at 2° from b, with a harmonic mean of 6.11. Their density-of-states mass, with all bands and valleys, is 10.4 mₑ. At the edge's own wavevector, the next band of its spin lies 0.42 eV higher. Among the states within 0.1 eV of the edge, that vertical distance falls to about 0.14 eV.", "The valence band comes within 0.02 eV of its top at the zone-boundary point k = (0.5, 0, 0) too.", "Holes, whose edge lies at the zone-boundary point k = (0, 0.5, 0): 3500 mₑ along c, 50000 at 3° from b and over 100000 at 3° from the normal to the bc plane, with a harmonic mean of 9800. Within the layers the mass runs from 3500 mₑ along c to 50000 along b, with a harmonic mean of 6600. Their band comes within 0.02 eV of that edge at the zone-boundary point k = (0.5, 0, 0), where the gap counts as direct. Their density-of-states mass, with all bands and valleys, is 40.7 mₑ. At the edge's own wavevector, the next band of its spin lies 1.02 eV lower. Among the states within 0.1 eV of the edge, that vertical distance falls to about 0.98 eV.", "The gap of these bands, 1.09 eV, is well under HSE06's, 3.68, so their edges may be other states than the real ones, or have other shapes."], "on_the_method": {"known_error": "We have no test on magnets or on bands as narrow as its electrons' and holes', whose masses depend strongly on the functional, and whose real carriers often hop as small polarons."}}, "run_times": {"this_property": ["r²SCAN+rVV10 single point with band energies, 5 runs (22 atoms, 144 k-points, spin-polarised): from 2.0 min (bands at 91 k-points) to 3.5 min (bands at 298 k-points) on 16 vCPUs (AMD EPYC), summing to 15 min.", "BoltzTraP2, band interpolation and Boltzmann transport (22 atoms, 6 bands, 353 irreducible k-points): 3 s on 4 vCPUs (AMD EPYC).", "Together these used 4.0 vCPU-hours."]}}